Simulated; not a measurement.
{"formula": "Ca2NiF6", "space_group": "P4_2/mnm", "property": "Bader charges", "method": {"name": "r²SCAN+U (U = 2.4 eV on Ni), with Bader's analysis of the density", "program": "our DFT code", "known_error": "In our tests on over 100 crystals, our DFT code's and VASP's mean charges of an element differed by 0.01 e in the median, and by about 0.3 e at most, in perchlorates, where our DFT code's match a calculation with all the electrons."}, "notes": ["A Bader charge is not an oxidation state: in a salt it's usually smaller, and in an alloy it also counts how the atoms share the space.", "Our own script averages the atoms' charges, and gives any maximum of the density on a bond between two like atoms of a non-metal or metalloid to those atoms.", "The remaining notes are on the crystal's structure and ground state.", "In our tests on five chlorides and bromides, the gap in r²SCAN with a U was up to 1.5 eV too narrow. We have tested no fluoride, whose gap may be several eV too narrow.", "r²SCAN+U can choose the wrong magnetic order, or give one to a crystal that really has none."], "caution": "The crystal's structure or ground state is in some doubt; see the notes after the results.", "values": {"mean_charges_e": {"Ca": 1.68, "Ni": 1.51, "F": -0.81}, "mean_basin_volumes_Å3": {"Ca": 11.8, "Ni": 9.1, "F": 15.7}}, "structure": {"cell": {"a": 5.008, "c": 10.138}, "sites": [["Ca", "4e", 0, 0, 0.334], ["Ni", "2a", 0, 0, 0], ["F", "4f", 0.2859, 0.2859, 0], ["F", "8j", 0.3141, 0.3141, 0.3476]], "relaxed_in": "r²SCAN+U (U = 2.4 eV on Ni)", "starting_structure": "a calculated one from the Alexandria database"}, "ground_state": {"method": "r²SCAN+U", "program": "our DFT code", "energy_above_hull_meV_per_atom": 71, "magnetic_order": "ferromagnetic", "kind_of_order_is_decided_in_this_method": false}, "notes_on_the_results": {"notes": ["The remaining notes are on the crystal's structure and ground state.", "The magnetic order is undecided, since the lowest states are too close to rank with confidence.", "The gap depends on the order: in r²SCAN+U and on the same k-points, another state, with opposed spins and no net moment, has a gap that is 0.07 eV wider."]}, "run_times": {"this_property": ["Our DFT code, r²SCAN+U single point with Bader charges (18 atoms, 144 k-points, spin-polarised): 57 s on 4 vCPUs (AMD EPYC)."]}}